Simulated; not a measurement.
{"material": "Ba(110) on ZrN(110) (rock salt structure)", "family": "metal films on conducting carbides and nitrides", "design": {"metal": "Ba(110)", "substrate": "ZrN(110)"}, "interface": "Ba(110) on ZrN(110) (rock salt structure)", "metal_structure": "bcc", "model": "A clean film on a clean face, at 0 K. It is strained to a common cell with at least six of its atoms to a layer, and never to a smaller one or a multiple of that, even where the two lattices match, so it usually meets the face at many different sites. The work of adhesion is the work to part them, or twice the metal's surface energy if that is less. The contact angle follows from it by the Young–Dupré equation.", "method": "r²SCAN+rVV10 with PAW at 450 eV, in the DFT code. The learned potential PET-MAD searched for the face's reconstruction and the film's placing, and DFT relaxed the lowest that it found, with the ceramic's lower half held and the film's outer layers rigid. There is no dipole correction. Each material's crystal and surface energy, and an insulator's band edges, were calculated once beforehand, and aren't among this design's timed runs.", "check_against_measurements": {"summary": "The work of adhesion was compared with published wetting, mostly read at second hand (Samsonov 1980, Xiao 1996, Nicholas 1998, Frage 2002, and others). Nearly all is of liquid drops, whose works were divided by 0.78, the median ratio of the liquids' measured tensions to the calculated surface energies. Only six pairs on these crystals were scored, too few for a verdict. Changes between Ag, Cu, Co and Ni on TiN were 0.89 J/m² off, against 1.68 for predicting none. The one change of substrate was 2.7 J/m² off, against a single doubtful angle for Co on ZrN, so the least change is supported only for a change of metal. On TiN and TiC, Ag, Cu, Co and Sn came out 0.5 to 1.2 J/m² too high. Pairs that reacted in the laboratory or were disputed were left out, though some are allowed here, such as Co on TiC. The angle was not scored, and the height is unchecked. Those six are all on the rock salt structure. Two that were found later, Cu on Mo₂C and Ag on Ti₂SnC, were missed by 0.1 and 0.2 J/m². The second was calculated to wet fully, so its value is just twice silver's surface energy. The other structures are unchecked, as are films of Sb, Bi and compounds.", "properties": {"work of adhesion": {"bar": "missed, with an error in a change of 1.30 J/m² where at most 0.45 was allowed, on 4 independent changes where 8 were needed", "least_change_taken_as_resolved": "1.5 J/m²"}}}, "caution": "Some of these results are doubtful; see the notes after them.", "work_of_adhesion_J_per_m2": 0.8, "work_to_part_J_per_m2": 2.01, "work_to_part_before_sides_relax_J_per_m2": 2.39, "work_to_part_by_PET_MAD_J_per_m2": 1.88, "given_back_as_sides_relax_J_per_m2": {"film": 0.33, "ceramic": 0.04}, "contact_angle_degrees": 0, "metal_surface_energy_J_per_m2": 0.4, "ceramic_surface_energy_mean_of_both_faces_J_per_m2": 3.06, "first_layer_above_highest_ceramic_atom_angstrom": 2.34, "first_layer_to_nearest_ceramic_atom": {"Ba–Zr": {"least_angstrom": 3.5, "mean_angstrom": 3.54, "film_atoms": 6, "film_atoms_near_the_least": 6, "near_means_within_angstrom": 0.35}, "Ba–N": {"least_angstrom": 2.65, "mean_angstrom": 2.69, "film_atoms": 6, "film_atoms_near_the_least": 6, "near_means_within_angstrom": 0.35}}, "in_the_top_angstrom_of_a_cell_of_the_bare_face": "1 N and 1 Zr", "area_angstrom2": 103.7, "film_principal_strains": [0.0258, -0.0503], "angle_as_laid_between_film_shortest_in_plane_bond_and_face_shortest_repeat_degrees": 43.3, "k_mesh": [3, 2, 1], "structure_relaxed_by_PET_MAD": {"cell_angstrom": [[-6.473, 4.577, 0.0], [-9.71, -9.154, 0.0], [0.0, 0.0, 32.525]], "elements": ["Zr", "Zr", "Zr", "Zr", "Zr", "Zr", "Zr", "N", "N", "N", "N", "N", "N", "N", "Zr", "Zr", "Zr", "Zr", "Zr", "Zr", "Zr", "N", "N", "N", "N", "N", "N", "N", "Zr", "Zr", "Zr", "Zr", "Zr", "Zr", "Zr", "N", "N", "N", "N", "N", "N", "N", "Zr", "Zr", "Zr", "Zr", "Zr", "Zr", "Zr", "N", "N", "N", "N", "N", "N", "N", "Zr", "Zr", "Zr", "Zr", "Zr", "Zr", "Zr", "N", "N", "N", "N", "N", "N", "N", "Zr", "Zr", "Zr", "Zr", "Zr", "Zr", "Zr", "N", "N", "N", "N", "N", "N", "N", "Ba", "Ba", "Ba", "Ba", "Ba", "Ba", "Ba", "Ba", "Ba", "Ba", "Ba", "Ba", "Ba", "Ba", "Ba", "Ba", "Ba", "Ba", "Ba", "Ba", "Ba", "Ba", "Ba", "Ba"], "positions_angstrom": [[-11.327, -2.287, 5.529], [-8.09, -2.287, 5.529], [-8.09, 2.29, 5.529], [-4.854, -2.287, 5.529], [-4.854, 2.29, 5.529], [-11.327, -6.864, 5.529], [-8.09, -6.864, 5.529], [-11.327, -4.577, 5.5], [-8.091, -4.577, 5.5], [-8.091, 0.0, 5.5], [-11.327, 0.0, 5.5], [-4.854, 0.0, 5.5], [-1.617, 0.0, 5.5], [-14.564, -4.577, 5.5], [-12.945, -4.576, 6.931], [-9.708, -4.576, 6.931], [-9.708, 0.001, 6.931], [-6.472, -4.576, 6.931], [-6.472, 0.001, 6.931], [-3.235, 0.001, 6.931], [-9.708, -9.153, 6.931], [-12.945, -2.288, 6.994], [-9.709, -2.288, 6.994], [-3.236, -2.288, 6.994], [-6.472, -2.288, 6.994], [-6.472, 2.29, 6.994], [-12.945, -6.865, 6.994], [-9.709, -6.865, 6.994], [-11.328, -2.288, 8.634], [-8.091, -2.288, 8.634], [-8.091, 2.289, 8.634], [-4.855, -2.288, 8.634], [-4.855, 2.289, 8.634], [-11.328, -6.866, 8.634], [-8.091, -6.866, 8.634], [-11.328, -4.577, 8.634], [-8.091, -4.577, 8.634], [-8.091, -0.0, 8.634], [-4.855, -4.577, 8.634], [-4.855, 0.0, 8.634], [-1.618, -0.0, 8.634], [-14.564, -4.577, 8.634], [-12.951, -4.586, 10.267], [-9.714, -4.581, 10.267], [-9.71, 0.01, 10.27], [-6.475, -4.57, 10.267], [-6.474, 0.005, 10.28], [-3.241, -0.0, 10.284], [-0.007, -0.005, 10.28], [-12.946, -2.289, 10.247], [-9.709, -2.287, 10.248], [-3.236, -2.286, 10.27], [-6.47, -2.285, 10.258], [-6.474, 2.288, 10.275], [-3.239, 2.286, 10.269], [-9.713, -6.868, 10.256], [-11.333, -2.286, 11.947], [-8.084, -2.287, 11.951], [-8.09, 2.292, 11.987], [-4.851, -2.292, 11.971], [-4.865, 2.283, 11.985], [-11.34, -6.862, 11.966], [-8.108, -6.864, 11.947], [-11.325, -4.575, 11.935], [-8.095, -4.577, 11.935], [-8.09, 0.002, 11.962], [-4.857, -4.58, 11.936], [-4.869, -0.005, 11.97], [-1.613, 0.002, 11.965], [-14.565, -4.582, 11.954], [-12.932, -4.558, 13.416], [-9.697, -4.561, 13.423], [-9.729, -0.012, 13.425], [-6.491, -4.576, 13.417], [-6.495, -0.034, 13.468], [-3.24, -0.0, 13.453], [-9.694, -9.123, 13.455], [-12.94, -2.293, 13.417], [-9.717, -2.294, 13.427], [-3.259, -2.291, 13.522], [-6.506, -2.287, 13.505], [-6.475, 2.28, 13.527], [-12.929, -6.867, 13.516], [-9.675, -6.876, 13.497], [-13.841, -2.314, 15.9], [-11.566, 2.122, 15.847], [-8.156, 2.461, 15.798], [-15.336, 2.334, 15.959], [-11.278, 6.768, 15.79], [-17.57, -2.184, 15.796], [-16.369, -0.762, 19.906], [-13.111, 2.167, 20.135], [-9.874, 5.1, 19.84], [-11.568, -1.544, 19.901], [-8.268, 1.261, 19.935], [-5.157, 4.437, 19.826], [-13.967, -1.335, 23.483], [-10.73, 1.717, 23.483], [-7.494, 4.768, 23.483], [-15.585, 2.48, 23.483], [-12.348, 5.531, 23.483], [-18.822, -0.572, 23.483], [-16.394, -0.953, 27.025], [-13.158, 2.098, 27.025], [-9.921, 5.15, 27.025], [-11.539, -1.716, 27.025], [-8.303, 1.335, 27.025], [-5.066, 4.387, 27.025]]}, "structure_relaxed_by_DFT": {"cell_angstrom": [[-6.473, 4.577, 0.0], [-9.71, -9.154, 0.0], [0.0, 0.0, 32.525]], "elements": ["Zr", "Zr", "Zr", "Zr", "Zr", "Zr", "Zr", "N", "N", "N", "N", "N", "N", "N", "Zr", "Zr", "Zr", "Zr", "Zr", "Zr", "Zr", "N", "N", "N", "N", "N", "N", "N", "Zr", "Zr", "Zr", "Zr", "Zr", "Zr", "Zr", "N", "N", "N", "N", "N", "N", "N", "Zr", "Zr", "Zr", "Zr", "Zr", "Zr", "Zr", "N", "N", "N", "N", "N", "N", "N", "Zr", "Zr", "Zr", "Zr", "Zr", "Zr", "Zr", "N", "N", "N", "N", "N", "N", "N", "Zr", "Zr", "Zr", "Zr", "Zr", "Zr", "Zr", "N", "N", "N", "N", "N", "N", "N", "Ba", "Ba", "Ba", "Ba", "Ba", "Ba", "Ba", "Ba", "Ba", "Ba", "Ba", "Ba", "Ba", "Ba", "Ba", "Ba", "Ba", "Ba", "Ba", "Ba", "Ba", "Ba", "Ba", "Ba"], "positions_angstrom": [[-11.327, -2.287, 5.529], [-8.09, -2.287, 5.529], [-8.09, 2.29, 5.529], [-4.854, -2.287, 5.529], [-4.854, 2.29, 5.529], [-11.327, -6.864, 5.529], [-8.09, -6.864, 5.529], [-11.327, -4.577, 5.5], [-8.091, -4.577, 5.5], [-8.091, 0.0, 5.5], [-11.327, 0.0, 5.5], [-4.854, 0.0, 5.5], [-1.617, 0.0, 5.5], [-14.564, -4.577, 5.5], [-12.945, -4.576, 6.931], [-9.708, -4.576, 6.931], [-9.708, 0.001, 6.931], [-6.472, -4.576, 6.931], [-6.472, 0.001, 6.931], [-3.235, 0.001, 6.931], [-9.708, -9.153, 6.931], [-12.945, -2.288, 6.994], [-9.709, -2.288, 6.994], [-3.236, -2.288, 6.994], [-6.472, -2.288, 6.994], [-6.472, 2.29, 6.994], [-12.945, -6.865, 6.994], [-9.709, -6.865, 6.994], [-11.328, -2.288, 8.634], [-8.091, -2.288, 8.634], [-8.091, 2.289, 8.634], [-4.855, -2.288, 8.634], [-4.855, 2.289, 8.634], [-11.328, -6.866, 8.634], [-8.091, -6.866, 8.634], [-11.328, -4.577, 8.634], [-8.091, -4.577, 8.634], [-8.091, 0.0, 8.634], [-4.855, -4.577, 8.634], [-4.855, 0.0, 8.634], [-1.618, 0.0, 8.634], [-14.564, -4.577, 8.634], [-12.943, -4.58, 10.285], [-9.709, -4.578, 10.284], [-9.712, 0.002, 10.286], [-6.473, -4.575, 10.285], [-6.475, 0.001, 10.29], [-3.238, -0.0, 10.291], [0.002, -0.002, 10.287], [-12.945, -2.289, 10.251], [-9.71, -2.288, 10.251], [-3.237, -2.288, 10.27], [-6.474, -2.286, 10.257], [-6.473, 2.288, 10.277], [-3.236, 2.287, 10.269], [-9.708, -6.868, 10.257], [-11.328, -2.287, 11.938], [-8.09, -2.292, 11.94], [-8.091, 2.295, 11.975], [-4.854, -2.286, 11.952], [-4.855, 2.282, 11.976], [-11.329, -6.871, 11.952], [-8.092, -6.861, 11.941], [-11.321, -4.579, 11.877], [-8.093, -4.577, 11.881], [-8.103, 0.005, 11.887], [-4.861, -4.576, 11.879], [-4.865, 0.002, 11.896], [-1.609, -0.003, 11.893], [-14.55, -4.582, 11.883], [-12.914, -4.569, 13.386], [-9.7, -4.579, 13.384], [-9.742, -0.011, 13.387], [-6.486, -4.564, 13.381], [-6.507, -0.027, 13.408], [-3.237, 0.001, 13.401], [-9.671, -9.132, 13.402], [-12.947, -2.294, 13.411], [-9.71, -2.288, 13.415], [-3.255, -2.288, 13.49], [-6.487, -2.28, 13.459], [-6.472, 2.29, 13.498], [-12.927, -6.869, 13.49], [-9.695, -6.872, 13.448], [-13.555, -2.282, 15.986], [-11.647, 2.293, 15.807], [-8.165, 2.37, 15.727], [-15.533, 2.307, 15.994], [-11.256, 6.8, 15.743], [-17.474, -2.35, 15.779], [-16.417, -0.786, 19.744], [-13.151, 2.094, 19.924], [-9.906, 5.048, 19.7], [-11.545, -1.574, 19.842], [-8.283, 1.201, 19.803], [-5.106, 4.426, 19.671], [-13.968, -1.321, 23.361], [-10.731, 1.731, 23.361], [-7.495, 4.782, 23.361], [-15.586, 2.494, 23.361], [-12.35, 5.545, 23.361], [-18.823, -0.558, 23.361], [-16.395, -0.939, 26.902], [-13.159, 2.112, 26.902], [-9.922, 5.164, 26.902], [-11.54, -1.702, 26.902], [-8.304, 1.349, 26.902], [-5.068, 4.401, 26.902]]}, "work_of_adhesion_is_capped": "The calculated work to part is larger than the metal's own work of cohesion, so the work of adhesion is the latter. The work to part is the interface's, and a margin of under about 0.1 J/m² doesn't settle which would break first.", "notes_on_the_results": {"warnings": ["The first layer's atoms have moved sideways against one another by 1.5 Å in rms, so that layer has turned or rearranged under the rest of the film, and the results are for that structure. In PET-MAD this placing takes 1.88 J/m² to part, against a median of 1.88 for all 16."]}, "run_times": ["search of a film's placings with PET-MAD (108 atoms): 88 s on 16 vCPUs (Intel Xeon).", "r²SCAN+rVV10 relaxation of a slab, 6 runs (24 to 108 atoms): 21 to 860 s each on 16 vCPUs (AMD EPYC, Intel Xeon)."]}